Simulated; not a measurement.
{"material": "amorphous SiO₂/largely crystalline HfO₂ with an oxide layer of 75% Po and 25% Dy", "family": "dipole layers between amorphous silica and largely crystalline hafnia", "design": {"dopant": "Dy", "codopant": "Po", "share": 75}, "added_cations_1e14_per_cm2": {"Dy": 1.81, "Po": 5.44}, "method": "Learned potentials made this structure. NEP89 quenched the two films, and PET-MAD relaxed them, and then, with every mass set to 25 u, melted the middle of the stack at 5000 K, held it at 3200 K for 4.5 ps, cooled it to 1400 K in 9 ps and then to 100 K, and relaxed it. r²SCAN in our DFT code at 500 eV (PAW, Γ point, dipole correction) then relaxed it for up to 12 steps, towards 0.12 eV/Å. Atoms tagged 0 stayed where the potentials put them, and those tagged 2 moved as one body. The undoped stacks' and crystalline oxides' values were calculated beforehand in our DFT code, with the same PAW files. A threshold shift is the vacuum step of a blank, which is the same stack with a layer of HfO₂, less this stack's. The learned potential is poor for open 4f shells, so it melted Y in place of Dy, and only the DFT relaxation tells the two apart. There Dy is trivalent, with its 4f electrons held in the core, so their levels are left out of the gap.", "check_against_measurements": "This method missed its check: for six elements, differences between mean shifts were 0.32 V off, where 0.25 was allowed and predicting no change gives 0.44. That supports a large change's direction, and not its size. The other quantities are unchecked. Measured with Dy alone, in other stacks: about −0.25 V from a 1 nm cap, of which an unknown share reached the interface (Van Elshocht et al., Journal of Vacuum Science and Technology B 27, 209, 2009). No measured shift was compared for Po.", "limits": "There is no silicon channel, gate metal or fixed charge, and the layer was put at the interface by hand. The potentials have no explicit long-range electrostatics. PET-MAD's energies favour large dipoles more than r²SCAN's do, so it probably exaggerates differences between layers. The slab's free faces can set its gap. The melt's height is fixed by an assumed volume for each oxide, which the added thickness mostly repeats.", "note": "This is one small glass. Its step scatters from glass to glass by 0.6 to 1.2 V, depending on the layer, so only the mean of many is a prediction. A state's shares are as our DFT code divides it among the atoms, and another division would give other shares.", "caution": "Some of these results are doubtful; see the notes after them.", "zero_of_the_shifts": "The blank only adds HfO₂ to HfO₂, which should shift nothing, yet its vacuum step lies 0.26 ± 0.05 V from that of the stack with no layer, for an unknown cause. So the zero of these shifts is unsure by about that much, and those from the blank were mostly more negative than the measured ones.", "threshold_shift_of_all_cells_V": {"mean": -0.756, "standard_error": 0.068, "cells": 127, "mean_from_the_stack_with_no_layer": -0.495}, "r2SCAN": {"vacuum_step_hafnia_less_silica_eV": -0.571, "slab_gap_eV": 3.019, "highest_filled_state_shares": {"O": 0.95, "Si": 0.0, "Hf": 0.05, "Dy": 0.0, "Po": 0.0}, "lowest_empty_state_shares": {"O": 0.49, "Si": 0.01, "Hf": 0.04, "Dy": 0.0, "Po": 0.46}, "threshold_shift_V": -0.799, "largest_force_left_eV_per_angstrom": 0.076, "dopants": {"Dy": {"effective_coordination_number": 5.39, "oxygen_bond_angstrom": 2.228, "share_of_its_oxygens_on_Si": 0.27, "share_of_its_oxygens_on_Hf": 0.91}, "Po": {"effective_coordination_number": 4.01, "oxygen_bond_angstrom": 2.126, "share_of_its_oxygens_on_Si": 0.28, "share_of_its_oxygens_on_Hf": 0.76}}, "Si_O_Si_bridges": 42, "oxygens_on_one_Si": 13, "O_O_bonds": 0}, "structure_from_the_learned_potentials": {"cell_angstrom": [10.5, 10.5, 29.0], "elements": "O O Si O O O O Si Si O O Si O O O Si O O Si Si Si O O Si O O O Si O O Si Si O O O O O Si Si O O O Si Si O O Si O O Si O O O O O O O O O Si O Si Si O O O O Si Si O O Si Hf O O O Hf Hf O O O Hf O Hf O Hf Hf O O Hf Hf O O O O Hf O O O O Hf Hf O Hf Hf O O O O O O O O O Hf Hf Hf Hf O O O O O Hf O O Hf O O O O Hf O O O Hf Hf O O O Hf O O O O O O O O O O O Dy O Po O O Po O Po O Po Dy O Po Po O", "tags": "10001011101011000110110111110011001110110101000100010101111001010000100011221212111121222222212221121212211211221112122212211111111212221122122111111111111111111111111", "positions_angstrom": [[9.925, 3.335, 9.253], [0.514, 7.755, 7.863], [7.578, 5.099, 5.901], [5.448, 2.96, 7.255], [0.8, 9.947, 12.552], [6.96, 9.418, 5.684], [3.125, 7.292, 17.918], [9.047, 4.546, 9.877], [3.296, 0.153, 9.401], [1.35, 4.02, 5.317], [3.081, 10.481, 13.485], [0.034, 3.964, 6.301], [0.226, 1.574, 10.934], [3.924, 5.709, 11.256], [3.249, 5.728, 5.547], [6.077, 6.374, 8.155], [7.47, 6.648, 5.327], [9.605, 6.005, 9.328], [9.609, 1.804, 9.761], [3.808, 7.034, 6.311], [6.987, 2.826, 11.038], [8.869, 9.235, 12.248], [5.039, 7.69, 5.482], [0.217, 8.0, 15.422], [2.716, 7.942, 11.524], [7.145, 9.808, 10.371], [5.934, 1.706, 10.353], [5.102, 4.92, 10.516], [6.71, 7.757, 7.588], [0.316, 5.029, 7.493], [6.128, 0.277, 9.586], [2.03, 0.528, 12.364], [4.504, 6.445, 7.685], [2.979, 3.756, 7.388], [7.602, 2.717, 12.653], [2.64, 0.441, 10.859], [9.403, 4.779, 11.482], [4.164, 3.02, 8.212], [1.467, 5.767, 13.949], [0.21, 4.803, 14.244], [4.05, 3.232, 5.064], [1.714, 6.176, 9.666], [5.555, 2.891, 5.649], [9.878, 9.957, 13.271], [9.461, 0.794, 8.495], [3.743, 1.508, 8.621], [9.966, 0.881, 6.965], [4.725, 9.936, 9.682], [0.534, 10.145, 6.653], [2.902, 4.169, 5.797], [2.411, 9.718, 8.392], [5.957, 6.074, 9.723], [6.595, 4.036, 5.137], [7.546, 3.992, 9.898], [0.008, 2.388, 6.689], [7.922, 7.377, 10.892], [1.627, 5.648, 12.307], [5.83, 3.976, 11.598], [5.483, 0.096, 17.413], [0.559, 6.25, 8.504], [9.084, 4.483, 5.735], [7.432, 8.793, 11.552], [1.488, 8.949, 7.307], [4.395, 3.943, 9.467], [8.576, 0.774, 6.155], [6.12, 1.372, 5.474], [6.996, 5.216, 7.436], [7.029, 0.372, 6.41], [2.498, 6.424, 11.12], [2.605, 8.134, 6.421], [6.599, 0.377, 8.034], [6.583, 7.89, 5.964], [2.496, 10.474, 15.701], [5.493, 8.542, 19.211], [6.525, 5.448, 23.928], [1.606, 0.2, 22.122], [9.17, 3.619, 19.643], [2.717, 8.947, 22.404], [8.297, 1.781, 10.651], [9.383, 3.699, 21.923], [5.003, 6.877, 14.211], [3.8, 6.962, 15.989], [0.274, 7.319, 19.045], [6.895, 7.3, 14.63], [4.083, 1.95, 23.892], [6.77, 5.514, 17.619], [0.131, 0.197, 23.509], [4.136, 0.201, 21.928], [9.332, 1.95, 23.883], [2.72, 1.95, 22.413], [7.967, 5.448, 22.4], [9.33, 5.453, 23.879], [6.527, 8.943, 23.928], [8.264, 9.009, 20.291], [1.274, 1.948, 23.936], [5.382, 0.195, 23.513], [4.134, 3.697, 21.928], [0.602, 3.489, 19.566], [7.602, 5.614, 15.639], [6.853, 3.696, 22.121], [6.636, 8.924, 17.546], [5.38, 7.195, 23.506], [5.698, 7.082, 16.7], [5.381, 3.696, 23.514], [7.969, 1.947, 22.406], [2.834, 8.767, 20.196], [2.949, 1.833, 20.17], [1.604, 3.698, 22.122], [8.329, 5.385, 20.296], [7.798, 7.251, 18.186], [9.381, 7.197, 21.917], [6.853, 0.197, 22.118], [5.37, 2.076, 18.956], [1.186, 8.783, 16.456], [9.014, 7.212, 19.755], [0.128, 3.698, 23.511], [1.579, 8.725, 18.566], [2.717, 5.45, 22.406], [1.273, 5.451, 23.93], [9.385, 0.202, 21.921], [2.988, 5.543, 20.335], [4.131, 7.196, 21.922], [6.526, 1.944, 23.932], [5.037, 2.093, 16.889], [8.236, 1.97, 20.301], [9.461, 1.874, 18.081], [9.142, 0.232, 19.663], [7.154, 8.947, 15.586], [8.754, 3.176, 15.155], [5.805, 3.969, 16.696], [3.492, 1.604, 15.784], [0.128, 7.198, 23.503], [0.44, 10.204, 19.299], [1.6, 7.198, 22.111], [4.084, 8.946, 23.878], [7.967, 8.947, 22.398], [9.634, 4.883, 16.066], [0.618, 0.898, 15.983], [6.851, 7.197, 22.111], [1.275, 8.945, 23.928], [4.144, 7.116, 19.726], [9.332, 8.949, 23.874], [4.082, 5.451, 23.884], [8.369, 10.061, 17.848], [9.968, 6.839, 16.187], [2.819, 10.37, 17.819], [3.314, 3.396, 17.766], [0.993, 7.36, 14.119], [6.334, 8.613, 12.709], [6.432, 1.754, 15.369], [5.453, 5.581, 19.154], [8.565, 4.504, 17.872], [4.179, 3.816, 19.73], [3.552, 8.761, 15.278], [6.828, 3.518, 14.462], [0.674, 3.97, 16.846], [1.605, 1.984, 13.007], [10.163, 2.659, 12.711], [2.696, 5.634, 14.958], [9.62, 6.822, 11.886], [9.824, 9.176, 14.698], [1.48, 2.517, 17.973], [4.13, 8.568, 13.03], [9.412, 0.95, 13.645], [9.069, 0.951, 16.277], [4.274, 0.294, 19.442], [8.473, 6.664, 13.482]]}, "structure_after_r2SCAN": {"cell_angstrom": [10.5, 10.5, 29.0], "elements": "O O Si O O O O Si Si O O Si O O O Si O O Si Si Si O O Si O O O Si O O Si Si O O O O O Si Si O O O Si Si O O Si O O Si O O O O O O O O O Si O Si Si O O O O Si Si O O Si Hf O O O Hf Hf O O O Hf O Hf O Hf Hf O O Hf Hf O O O O Hf O O O O Hf Hf O Hf Hf O O O O O O O O O Hf Hf Hf Hf O O O O O Hf O O Hf O O O O Hf O O O Hf Hf O O O Hf O O O O O O O O O O O Dy O Po O O Po O Po O Po Dy O Po Po O", "tags": "10001011101011000110110111110011001110110101000100010101111001010000100011221212111121222222212221121212211211221112122212211111111212221122122111111111111111111111111", "positions_angstrom": [[9.905, 3.326, 9.217], [0.514, 7.755, 7.863], [7.578, 5.099, 5.901], [5.448, 2.96, 7.255], [0.794, 9.898, 12.469], [6.96, 9.418, 5.684], [3.238, 7.157, 17.806], [9.056, 4.534, 9.868], [3.299, 0.15, 9.388], [1.35, 4.02, 5.317], [3.098, 10.342, 13.409], [0.034, 3.964, 6.301], [0.159, 1.6, 10.944], [3.983, 5.757, 11.233], [3.249, 5.728, 5.547], [6.077, 6.374, 8.155], [7.47, 6.648, 5.327], [9.618, 5.997, 9.324], [9.583, 1.804, 9.747], [3.808, 7.034, 6.311], [6.991, 2.805, 11.015], [8.871, 9.211, 12.211], [5.039, 7.69, 5.482], [0.264, 7.872, 15.314], [2.67, 7.913, 11.49], [7.123, 9.777, 10.359], [5.875, 1.691, 10.385], [5.14, 4.916, 10.511], [6.71, 7.757, 7.588], [0.316, 5.029, 7.493], [6.125, 0.28, 9.588], [2.042, 0.462, 12.339], [4.504, 6.445, 7.685], [2.979, 3.756, 7.388], [7.687, 2.715, 12.579], [2.615, 0.448, 10.824], [9.47, 4.754, 11.457], [4.164, 3.02, 8.212], [1.519, 5.663, 13.836], [0.282, 4.673, 14.125], [4.05, 3.232, 5.064], [1.742, 6.15, 9.62], [5.555, 2.891, 5.649], [9.892, 9.908, 13.225], [9.461, 0.794, 8.495], [3.743, 1.508, 8.621], [9.966, 0.881, 6.965], [4.72, 9.927, 9.674], [0.534, 10.145, 6.653], [2.902, 4.169, 5.797], [2.411, 9.718, 8.392], [5.983, 6.084, 9.724], [6.595, 4.036, 5.137], [7.546, 4.012, 9.907], [0.008, 2.388, 6.689], [7.999, 7.353, 10.824], [1.67, 5.55, 12.201], [5.844, 3.967, 11.603], [5.605, -0.069, 17.287], [0.559, 6.25, 8.504], [9.084, 4.483, 5.735], [7.465, 8.739, 11.498], [1.488, 8.949, 7.307], [4.414, 3.952, 9.461], [8.576, 0.774, 6.155], [6.12, 1.372, 5.474], [6.996, 5.216, 7.436], [7.029, 0.372, 6.41], [2.525, 6.396, 11.061], [2.605, 8.134, 6.421], [6.599, 0.377, 8.034], [6.583, 7.89, 5.964], [2.581, 10.345, 15.606], [5.584, 8.424, 19.111], [6.641, 5.281, 23.793], [1.722, 0.033, 21.987], [9.286, 3.455, 19.533], [2.833, 8.78, 22.269], [8.207, 1.73, 10.507], [9.499, 3.531, 21.788], [5.057, 6.722, 14.1], [3.886, 6.829, 15.889], [0.38, 7.19, 18.898], [6.95, 7.157, 14.528], [4.199, 1.783, 23.757], [6.882, 5.374, 17.519], [0.247, 0.03, 23.374], [4.252, 0.034, 21.793], [9.448, 1.782, 23.748], [2.836, 1.783, 22.278], [8.083, 5.28, 22.265], [9.446, 5.286, 23.744], [6.643, 8.776, 23.793], [8.384, 8.848, 20.145], [1.39, 1.781, 23.801], [5.498, 0.027, 23.378], [4.25, 3.53, 21.794], [0.713, 3.418, 19.413], [7.672, 5.432, 15.494], [6.969, 3.528, 21.986], [6.749, 8.778, 17.44], [5.496, 7.028, 23.371], [5.801, 6.928, 16.572], [5.497, 3.529, 23.379], [8.085, 1.78, 22.271], [2.955, 8.638, 20.059], [3.054, 1.675, 20.043], [1.72, 3.531, 21.988], [8.428, 5.222, 20.148], [7.911, 7.095, 18.064], [9.497, 7.03, 21.782], [6.969, 0.029, 21.984], [5.499, 1.885, 18.87], [1.275, 8.611, 16.333], [9.134, 7.048, 19.641], [0.244, 3.531, 23.376], [1.69, 8.59, 18.44], [2.833, 5.282, 22.271], [1.389, 5.283, 23.795], [9.501, 0.034, 21.786], [3.101, 5.38, 20.184], [4.247, 7.028, 21.787], [6.642, 1.777, 23.797], [5.144, 1.909, 16.807], [8.348, 1.797, 20.173], [9.568, 1.747, 17.983], [9.266, 0.071, 19.557], [7.251, 8.79, 15.476], [8.836, 3.072, 15.045], [5.926, 3.807, 16.594], [3.614, 1.446, 15.667], [0.244, 7.03, 23.368], [0.572, 10.103, 19.136], [1.716, 7.031, 21.976], [4.199, 8.778, 23.744], [8.083, 8.779, 22.263], [9.747, 4.716, 15.983], [0.713, 0.749, 15.916], [6.967, 7.03, 21.976], [1.391, 8.777, 23.793], [4.252, 6.949, 19.619], [9.448, 8.781, 23.739], [4.198, 5.283, 23.749], [8.481, 9.921, 17.714], [10.02, 6.696, 16.057], [2.931, 10.219, 17.688], [3.437, 3.21, 17.661], [1.002, 7.241, 13.982], [6.373, 8.495, 12.647], [6.57, 1.621, 15.294], [5.569, 5.435, 19.037], [8.673, 4.35, 17.745], [4.321, 3.645, 19.618], [3.644, 8.616, 15.174], [6.88, 3.419, 14.444], [0.778, 3.749, 16.683], [1.618, 1.898, 13.006], [10.196, 2.621, 12.744], [2.74, 5.539, 14.848], [9.663, 6.786, 11.816], [9.886, 9.083, 14.631], [1.598, 2.36, 17.899], [4.183, 8.443, 12.952], [9.44, 0.891, 13.628], [9.17, 0.822, 16.207], [4.382, 0.105, 19.365], [8.554, 6.596, 13.397]]}, "notes_on_the_results": {"known_limit": "Where our DFT code holds a lanthanide's 4f shell in the core, it uses pslibrary's PAW files with an added f projector. That projector was set by agreement with VASP, so a repeat in VASP isn't wholly independent. "}, "run_times": ["melt and quench of 2 cells with the learned potential PET-MAD, 64 runs (167 atoms): 2,096 to 4,806 s each on 4 vCPUs (AMD EPYC, Intel Xeon).", "r²SCAN relaxation in our DFT code, 128 runs (167 atoms): 538 to 2,374 s each on 16 vCPUs (AMD EPYC, Intel Xeon).", "HSE06 single point in our DFT code, 4 runs (167 atoms): 766 to 1,958 s each on 16 vCPUs (AMD EPYC, Intel Xeon)."]}